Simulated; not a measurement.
{"formula": "MnGaGe", "space_group": "P4/nmm", "property": "magnetocrystalline anisotropy and orbital moments", "method": {"name": "r²SCAN with spin–orbit coupling, in the projected form, by second variation, summed by tetrahedra", "program": "dft", "known_error": "On 20 ferromagnetic metals in our tests, given their measured structures and orders, it had the measured easy direction for 16 and the anisotropy constant within a factor of two for 10, but another order can reverse its sign. r²SCAN has no unique form for spins that can tilt. On 60 random magnets with small cells, in the DFT code but with smearing, older PAW data and coarser k-meshes, the spin–orbit part in its multicollinear form, which we trust less, differed from the projected form's by a median of 21%, and had the other sign for 6. In the projected form, second variation came within 10% of self-consistent runs for 56 of the 58 of those that had both."}, "notes": ["In the calculated order, spins are opposed in all of the Mn–Mn pairs at 2.87 Å and in none at 4.05 Å. The real crystal's pattern can be another.", "The anisotropy is for 0 K, and includes the dipolar energy. We haven't tested the orbital moments against measurements.", "The remaining notes are on the crystal's structure and ground state.", "r²SCAN can give a metal moments that are too large, or that the real one lacks, and can choose the wrong order.", "r²SCAN's large moments on Mn made several metals' volumes over 5% too large in our tests."], "caution": "Some of these results are doubtful; see the notes after them.", "values": {"anisotropy_constant_MJ_per_m3": 0.18, "anisotropy_energy_meV_per_magnetic_atom": 0.055, "easy_axis": "c", "direction_is_clear_of_the_k_point_error": true, "orbital_moments_μB": {"spins along c": {"Mn": 0.014}, "spins along a": {"Mn": 0.016}}}, "structure": {"origin_choice": 2, "cell": {"a": 4.055, "c": 5.904}, "sites": [["Mn", "2a", 0.75, 0.25, 0], ["Ga", "2c", 0.25, 0.25, 0.2995], ["Ge", "2c", 0.25, 0.25, 0.7227]], "relaxed_in": "r²SCAN", "starting_structure": "a calculated one from the Materials Project"}, "measured": ["The measured direction of the moments is along c (Street et al., Journal of Applied Physics, 1973).", "A measured direction is that of the real order, which may not be the calculated one, and can change with temperature."], "ground_state": {"method": "r²SCAN", "program": "dft", "energy_above_hull_meV_per_atom": 41, "magnetic_order": "antiferromagnetic"}, "notes_on_the_results": {"notes": ["Spin–orbit coupling is added to the collinear state by second variation. In r²SCAN the spin moments within atomic spheres are Mn ±3.42 μB.", "The easy axis is c. Spins at right angles to it, along a, cost 0.055 meV per magnetic atom more, so K = 0.181 MJ/m³, to within about 0.049 from the k-points and how they are summed.", "In meV per magnetic atom, the energy along a less that along c is made of +0.002 from spin–orbit coupling in second variation with smearing, +0.002 from removing the smearing and +0.051 from the dipolar fields between the atoms (without a sample's shape). Half the change in each element's spin–orbit energy is Mn +0.008, Ga −0.018, Ge +0.014. That splits what two elements cause together equally between them, and would add up to the first part if second order were exact. The shares leave out what removing the smearing adds, so they are at best a rough guide to which element causes the anisotropy.", "Orbital moments are means over a site's atoms, projected on orthogonalised (Löwdin) atomic orbitals, in second variation, and positive where parallel to the atom's spin.", "The elements' parts nearly cancel, so second variation may be far off a self-consistent result.", "The dipolar part is summed over the spin density of the run without spin–orbit coupling. It leaves out each atom's field on itself, taking an atom to be all the points that lie nearest to it. With touching spheres as the atoms, it would be +0.047 meV per magnetic atom, in place of +0.051.", "In its projected form, r²SCAN sees the spin density only along the direction that is being tested, so a tilt of the spins away from that direction has no exchange field.", "By the DFT code's own check, second variation's spin–orbit part may be off even in sign, through terms of higher order in the coupling or too coarse a k-mesh.", "The finest k-mesh has 4,536 points. The directions' energies are summed on it by tetrahedra, which have no smearing but converge more slowly with the k-mesh. The density, the spin and orbital moments and the elements' shares have a Gaussian smearing of 0.1 eV. The PAW data and the cutoff, of 528 eV, are the defaults of the DFT code."]}, "run_times": {"this_property": ["r²SCAN single point (6 atoms, 567 k-points, spin-polarised): 21 s on 4 vCPUs (Intel Xeon).", "NumPy and SciPy, dipolar sum over the spin density: 3 s on 4 vCPUs (Intel Xeon).", "r²SCAN single point with force-theorem magnetic anisotropy, continued from the converged state (6 atoms, 567 k-points, 4,536-point k-mesh for the non-self-consistent bands, spin-polarised): 3.3 min on 4 vCPUs (Intel Xeon).", "Together these used 15 vCPU-minutes."]}}